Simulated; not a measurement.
{"material": "amorphous Ti₀.₇Sc₀.₃O₁.₈₅ on GaN", "family": "amorphous insulators on GaN and silicon carbide", "design": {"channel": "GaN", "host": "Ti", "guest": "Sc", "share": 0.3, "nitrogen": 0}, "what": "one periodic stack of amorphous Ti₀.₇Sc₀.₃O₁.₈₅ and GaN(0001), with two interfaces", "formula": "Ga120Sc12Ti28H18N120O83", "method": "Quenched from the melt with the learned potential PET-MAD, and partly relaxed in r²SCAN with the channel's inner planes held. The barriers use this stack's line-up, HSE06 edges for the channel, and dielectric-dependent PBE0 edges for the vibrating glass. The channel is two mirrored halves, whose backs are capped with hydrogen and face each other across a gap.", "check_against_measurements": {"summary": "Barriers for holes were compared with 18 photoemission values from three groups, mostly of simple oxides on GaN. A change of insulator within one group's values was 0.63 eV off, against 1.03 eV for predicting no change, but among the metal oxides alone it was hardly better than predicting no change. Barriers for electrons failed the same check (1.6 eV off, no better than no change), and oxynitrides, the interface's own dipole and the other properties are unchecked.", "properties": {"barrier for holes": {"bar": "missed, with an error in a change of 0.63 eV, where 0.5 was allowed and predicting no change gives 1.03", "least_change_taken_as_resolved": "0.65 eV"}}, "failed": {"barrier for electrons": "an error in a change of 1.63 eV, against a bar of 0.50 and 1.60 for predicting no change"}}, "known_limit": "Against 12 measured cases on GaN and SiC, ten of this method's conduction edges were within about 0.8 eV, as often high as low. MgO's was about 3 eV too low, and that of an oxide of Al and Ti 1.5 eV too high. So a change in the barrier for electrons between insulators was no better than predicting none.", "caveats": ["By our own rule, a cell is partly crystallised if its cations' strongest Bragg peak is over half a perfect crystal's. Glassy ones have 0.15 to 0.4 of it, and some lie between.", "The hybrid's gaps of these glasses can miss those of real films by about 2 eV either way. Silica's is 9.9 eV against a measured 8.9 (Afanas'ev and Stesmans, 2000), and MgO's barriers on GaN are 2.3 eV for holes and 0.1 for electrons, against a measured 1.2 and 2.8 (Supardan and colleagues, 2019)."], "against_photoemission": "This very pair wasn't compared. In the check's TiO₂ on GaN, the insulator's conduction edge over the channel's valence edge is 0.53 eV above one group's measured value, and the barrier for holes is 0.34 eV above one group's measured value. This design may miss by another amount.", "quench_ps": 13.8, "partly_crystallised": false, "strongest_bragg_peak_of_the_cations": 0.258, "barriers_ev": {"electrons": 0.766, "holes": 0.96}, "r2scan_gap_at_one_k_point_ev": 2.374, "largest_force_left_ev_angstrom": 0.087, "structure_from_learned_potential": {"lattice_angstrom": [[9.567, 5.524, 0.0], [-9.567, 5.524, 0.0], [0.0, 0.0, 46.509]], "sites_fractional": [["Ga", 0.9996, 0.5022, 0.6034], ["Ga", 0.1642, 0.8306, 0.6009], ["Ga", 0.9947, 0.0029, 0.6035], ["Ga", 0.1665, 0.3334, 0.6036], ["Ga", 0.3276, 0.6654, 0.6053], ["Ga", 0.3284, 0.1648, 0.6018], ["Ga", 0.4969, 0.5014, 0.6037], ["Ga", 0.6606, 0.832, 0.6039], ["Ga", 0.4975, 0.0027, 0.602], ["Ga", 0.6619, 0.3359, 0.603], ["Ga", 0.8291, 0.6656, 0.604], ["Ga", 0.8275, 0.1677, 0.6024], ["N", 0.1653, 0.6647, 0.5883], ["N", 0.3303, 0.9998, 0.5881], ["N", 0.1619, 0.1652, 0.5885], ["N", 0.3318, 0.5013, 0.59], ["N", 0.4946, 0.8333, 0.5902], ["N", 0.4954, 0.3345, 0.5898], ["N", 0.664, 0.6672, 0.5896], ["N", 0.8269, 0.9997, 0.5896], ["N", 0.6631, 0.1708, 0.5886], ["N", 0.831, 0.5, 0.5899], ["N", 0.9953, 0.8338, 0.5909], ["N", 0.9981, 0.3329, 0.5905], ["Ga", 0.1672, 0.666, 0.5471], ["Ga", 0.3332, 0.0001, 0.5468], ["Ga", 0.1659, 0.1665, 0.5472], ["Ga", 0.3333, 0.5005, 0.5479], ["Ga", 0.4989, 0.8327, 0.548], ["Ga", 0.4994, 0.3337, 0.5475], ["Ga", 0.6664, 0.6668, 0.5477], ["Ga", 0.8324, 0.9996, 0.5476], ["Ga", 0.6662, 0.1673, 0.547], ["Ga", 0.8334, 0.5001, 0.5477], ["Ga", 0.999, 0.8335, 0.5479], ["Ga", 0.0002, 0.3334, 0.5479], ["N", 0.0, 0.5, 0.5337], ["N", 0.1667, 0.8333, 0.5337], ["N", 0.0, 0.0, 0.5337], ["N", 0.1667, 0.3333, 0.5337], ["N", 0.3333, 0.6667, 0.5337], ["N", 0.3333, 0.1667, 0.5337], ["N", 0.5, 0.5, 0.5337], ["N", 0.6667, 0.8333, 0.5337], ["N", 0.5, 0.0, 0.5337], ["N", 0.6667, 0.3333, 0.5337], ["N", 0.8333, 0.6667, 0.5337], ["N", 0.8333, 0.1667, 0.5337], ["Ga", 0.0, 0.5, 0.4916], ["Ga", 0.1667, 0.8333, 0.4916], ["Ga", 0.0, 0.0, 0.4916], ["Ga", 0.1667, 0.3333, 0.4916], ["Ga", 0.3333, 0.6667, 0.4916], ["Ga", 0.3333, 0.1667, 0.4916], ["Ga", 0.5, 0.5, 0.4916], ["Ga", 0.6667, 0.8333, 0.4916], ["Ga", 0.5, 0.0, 0.4916], ["Ga", 0.6667, 0.3333, 0.4916], ["Ga", 0.8333, 0.6667, 0.4916], ["Ga", 0.8333, 0.1667, 0.4916], ["N", 0.1667, 0.6667, 0.4778], ["N", 0.3333, 1.0, 0.4778], ["N", 0.1667, 0.1667, 0.4778], ["N", 0.3333, 0.5, 0.4778], ["N", 0.5, 0.8333, 0.4778], ["N", 0.5, 0.3333, 0.4778], ["N", 0.6667, 0.6667, 0.4778], ["N", 0.8333, 1.0, 0.4778], ["N", 0.6667, 0.1667, 0.4778], ["N", 0.8333, 0.5, 0.4778], ["N", 0.0, 0.8333, 0.4778], ["N", 1.0, 0.3333, 0.4778], ["Ga", 0.1667, 0.6667, 0.4357], ["Ga", 0.3333, 1.0, 0.4357], ["Ga", 0.1667, 0.1667, 0.4357], ["Ga", 0.3333, 0.5, 0.4357], ["Ga", 0.5, 0.8333, 0.4357], ["Ga", 0.5, 0.3333, 0.4357], ["Ga", 0.6667, 0.6667, 0.4357], ["Ga", 0.8333, 1.0, 0.4357], ["Ga", 0.6667, 0.1667, 0.4357], ["Ga", 0.8333, 0.5, 0.4357], ["Ga", 0.0, 0.8333, 0.4357], ["Ga", 1.0, 0.3333, 0.4357], ["N", 0.0, 0.5, 0.422], ["N", 0.1667, 0.8333, 0.422], ["N", 0.0, 0.0, 0.422], ["N", 0.1667, 0.3333, 0.422], ["N", 0.3333, 0.6667, 0.422], ["N", 0.3333, 0.1667, 0.422], ["N", 0.5, 0.5, 0.422], ["N", 0.6667, 0.8333, 0.422], ["N", 0.5, 0.0, 0.422], ["N", 0.6667, 0.3333, 0.422], ["N", 0.8333, 0.6667, 0.422], ["N", 0.8333, 0.1667, 0.422], ["Ga", 0.0, 0.5, 0.3799], ["Ga", 0.1667, 0.8333, 0.3799], ["Ga", 0.0, 0.0, 0.3799], ["Ga", 0.1667, 0.3333, 0.3799], ["Ga", 0.3333, 0.6667, 0.3799], ["Ga", 0.3333, 0.1667, 0.3799], ["Ga", 0.5, 0.5, 0.3799], ["Ga", 0.6667, 0.8333, 0.3799], ["Ga", 0.5, 0.0, 0.3799], ["Ga", 0.6667, 0.3333, 0.3799], ["Ga", 0.8333, 0.6667, 0.3799], ["Ga", 0.8333, 0.1667, 0.3799], ["N", 0.1667, 0.6667, 0.3661], ["N", 0.3333, 1.0, 0.3661], ["N", 0.1667, 0.1667, 0.3661], ["N", 0.3333, 0.5, 0.3661], ["N", 0.5, 0.8333, 0.3661], ["N", 0.5, 0.3333, 0.3661], ["N", 0.6667, 0.6667, 0.3661], ["N", 0.8333, 1.0, 0.3661], ["N", 0.6667, 0.1667, 0.3661], ["N", 0.8333, 0.5, 0.3661], ["N", 0.0, 0.8333, 0.3661], ["N", 1.0, 0.3333, 0.3661], ["H", 0.3333, 1.0, 0.3442], ["H", 0.1667, 0.1667, 0.3442], ["H", 0.3333, 0.5, 0.3442], ["H", 0.5, 0.8333, 0.3442], ["H", 0.6667, 0.6667, 0.3442], ["H", 0.6667, 0.1667, 0.3442], ["H", 0.8333, 0.5, 0.3442], ["H", 0.0, 0.8333, 0.3442], ["H", 1.0, 0.3333, 0.3442], ["Ga", 0.9988, 0.5022, 0.0004], ["Ga", 0.1667, 0.8366, 0.0016], ["Ga", 0.9989, 0.0003, 0.9984], ["Ga", 0.1726, 0.337, 0.9982], ["Ga", 0.3283, 0.6667, 0.0007], ["Ga", 0.3335, 0.1678, 0.002], ["Ga", 0.5042, 0.5039, 0.9999], ["Ga", 0.6586, 0.8289, 0.0005], ["Ga", 0.4973, 0.9985, 0.0009], ["Ga", 0.6674, 0.334, 0.0001], ["Ga", 0.8286, 0.6682, 0.0005], ["Ga", 0.8362, 0.168, 0.9999], ["N", 0.1629, 0.6677, 0.0143], ["N", 0.334, 0.0019, 0.0151], ["N", 0.1648, 0.167, 0.0134], ["N", 0.3351, 0.5027, 0.0133], ["N", 0.4949, 0.8324, 0.0147], ["N", 0.5021, 0.335, 0.014], ["N", 0.6646, 0.6683, 0.0153], ["N", 0.8299, 0.9979, 0.0124], ["N", 0.6671, 0.1651, 0.0133], ["N", 0.8325, 0.5023, 0.0138], ["N", 0.9984, 0.8354, 0.0139], ["N", 0.004, 0.3359, 0.0132], ["Ga", 0.1663, 0.6668, 0.0561], ["Ga", 0.3337, 0.0002, 0.0565], ["Ga", 0.1659, 0.1666, 0.0555], ["Ga", 0.3336, 0.5001, 0.0554], ["Ga", 0.4994, 0.8331, 0.0561], ["Ga", 0.5008, 0.334, 0.0559], ["Ga", 0.6663, 0.6668, 0.0563], ["Ga", 0.833, 0.9995, 0.0552], ["Ga", 0.6668, 0.1663, 0.0556], ["Ga", 0.8334, 0.5006, 0.0557], ["Ga", 0.9996, 0.8339, 0.0557], ["Ga", 0.0012, 0.3338, 0.0554], ["N", 0.0, 0.5, 0.0696], ["N", 0.1667, 0.8333, 0.0696], ["N", 0.0, 0.0, 0.0696], ["N", 0.1667, 0.3333, 0.0696], ["N", 0.3333, 0.6667, 0.0696], ["N", 0.3333, 0.1667, 0.0696], ["N", 0.5, 0.5, 0.0696], ["N", 0.6667, 0.8333, 0.0696], ["N", 0.5, 0.0, 0.0696], ["N", 0.6667, 0.3333, 0.0696], ["N", 0.8333, 0.6667, 0.0696], ["N", 0.8333, 0.1667, 0.0696], ["Ga", 0.0, 0.5, 0.1117], ["Ga", 0.1667, 0.8333, 0.1117], ["Ga", 0.0, 0.0, 0.1117], ["Ga", 0.1667, 0.3333, 0.1117], ["Ga", 0.3333, 0.6667, 0.1117], ["Ga", 0.3333, 0.1667, 0.1117], ["Ga", 0.5, 0.5, 0.1117], ["Ga", 0.6667, 0.8333, 0.1117], ["Ga", 0.5, 0.0, 0.1117], ["Ga", 0.6667, 0.3333, 0.1117], ["Ga", 0.8333, 0.6667, 0.1117], ["Ga", 0.8333, 0.1667, 0.1117], ["N", 0.1667, 0.6667, 0.1254], ["N", 0.3333, 1.0, 0.1254], ["N", 0.1667, 0.1667, 0.1254], ["N", 0.3333, 0.5, 0.1254], ["N", 0.5, 0.8333, 0.1254], ["N", 0.5, 0.3333, 0.1254], ["N", 0.6667, 0.6667, 0.1254], ["N", 0.8333, 1.0, 0.1254], ["N", 0.6667, 0.1667, 0.1254], ["N", 0.8333, 0.5, 0.1254], ["N", 0.0, 0.8333, 0.1254], ["N", 1.0, 0.3333, 0.1254], ["Ga", 0.1667, 0.6667, 0.1675], ["Ga", 0.3333, 1.0, 0.1675], ["Ga", 0.1667, 0.1667, 0.1675], ["Ga", 0.3333, 0.5, 0.1675], ["Ga", 0.5, 0.8333, 0.1675], ["Ga", 0.5, 0.3333, 0.1675], ["Ga", 0.6667, 0.6667, 0.1675], ["Ga", 0.8333, 1.0, 0.1675], ["Ga", 0.6667, 0.1667, 0.1675], ["Ga", 0.8333, 0.5, 0.1675], ["Ga", 0.0, 0.8333, 0.1675], ["Ga", 1.0, 0.3333, 0.1675], ["N", 0.0, 0.5, 0.1813], ["N", 0.1667, 0.8333, 0.1813], ["N", 0.0, 0.0, 0.1813], ["N", 0.1667, 0.3333, 0.1813], ["N", 0.3333, 0.6667, 0.1813], ["N", 0.3333, 0.1667, 0.1813], ["N", 0.5, 0.5, 0.1813], ["N", 0.6667, 0.8333, 0.1813], ["N", 0.5, 0.0, 0.1813], ["N", 0.6667, 0.3333, 0.1813], ["N", 0.8333, 0.6667, 0.1813], ["N", 0.8333, 0.1667, 0.1813], ["Ga", 0.0, 0.5, 0.2234], ["Ga", 0.1667, 0.8333, 0.2234], ["Ga", 0.0, 0.0, 0.2234], ["Ga", 0.1667, 0.3333, 0.2234], ["Ga", 0.3333, 0.6667, 0.2234], ["Ga", 0.3333, 0.1667, 0.2234], ["Ga", 0.5, 0.5, 0.2234], ["Ga", 0.6667, 0.8333, 0.2234], ["Ga", 0.5, 0.0, 0.2234], ["Ga", 0.6667, 0.3333, 0.2234], ["Ga", 0.8333, 0.6667, 0.2234], ["Ga", 0.8333, 0.1667, 0.2234], ["N", 0.1667, 0.6667, 0.2371], ["N", 0.3333, 1.0, 0.2371], ["N", 0.1667, 0.1667, 0.2371], ["N", 0.3333, 0.5, 0.2371], ["N", 0.5, 0.8333, 0.2371], ["N", 0.5, 0.3333, 0.2371], ["N", 0.6667, 0.6667, 0.2371], ["N", 0.8333, 1.0, 0.2371], ["N", 0.6667, 0.1667, 0.2371], ["N", 0.8333, 0.5, 0.2371], ["N", 0.0, 0.8333, 0.2371], ["N", 1.0, 0.3333, 0.2371], ["H", 0.3333, 1.0, 0.2591], ["H", 0.1667, 0.1667, 0.2591], ["H", 0.3333, 0.5, 0.2591], ["H", 0.5, 0.8333, 0.2591], ["H", 0.6667, 0.6667, 0.2591], ["H", 0.6667, 0.1667, 0.2591], ["H", 0.8333, 0.5, 0.2591], ["H", 0.0, 0.8333, 0.2591], ["H", 1.0, 0.3333, 0.2591], ["O", 0.3976, 0.1225, 0.7494], ["O", 0.6305, 0.886, 0.8021], ["O", 0.783, 0.2474, 0.85], ["O", 0.9293, 0.1642, 0.6925], ["O", 0.8697, 0.1955, 0.9597], ["O", 0.8987, 0.7758, 0.7377], ["Sc", 0.7931, 0.9888, 0.6683], ["O", 0.7864, 0.9639, 0.7429], ["O", 0.5445, 0.012, 0.8468], ["O", 0.9966, 0.0075, 0.9582], ["Sc", 0.1085, 0.2895, 0.7783], ["O", 0.2122, 0.2251, 0.9103], ["Ti", 0.8357, 0.3215, 0.9416], ["O", 0.5594, 0.7466, 0.8533], ["O", 0.5677, 0.4203, 0.7588], ["Ti", 0.1621, 0.161, 0.6597], ["Sc", 0.4847, 0.6621, 0.668], ["O", 0.6499, 0.8276, 0.6434], ["Sc", 0.9749, 0.8318, 0.9376], ["Ti", 0.9095, 0.3297, 0.8177], ["Ti", 0.6482, 0.6806, 0.9336], ["O", 0.6045, 0.8204, 0.6988], ["O", 0.035, 0.3185, 0.8513], ["O", 0.3235, 0.3978, 0.754], ["O", 0.0835, 0.4667, 0.8023], ["O", 0.3988, 0.6379, 0.8044], ["O", 0.5195, 0.5167, 0.6444], ["O", 0.0334, 0.7026, 0.6894], ["O", 0.2553, 0.3272, 0.8093], ["Ti", 0.1421, 0.6446, 0.6678], ["O", 0.1645, 0.9643, 0.9158], ["O", 0.8149, 0.694, 0.9622], ["O", 0.3001, 0.1333, 0.641], ["O", 0.918, 0.1238, 0.8974], ["O", 0.7559, 0.3331, 0.8021], ["O", 0.0511, 0.095, 0.7686], ["Ti", 0.204, 0.3176, 0.8473], ["O", 0.7841, 0.3369, 0.6897], ["Sc", 0.548, 0.1148, 0.8866], ["Ti", 0.3184, 0.966, 0.662], ["O", 0.3516, 0.168, 0.9621], ["O", 0.3287, 0.822, 0.8049], ["O", 0.4196, 0.1679, 0.9106], ["Sc", 0.6019, 0.261, 0.7658], ["O", 0.9865, 0.0332, 0.6431], ["Ti", 0.664, 0.5107, 0.6636], ["O", 0.0402, 0.3064, 0.7377], ["O", 0.1272, 0.9903, 0.7307], ["O", 0.2323, 0.5957, 0.7529], ["Ti", 0.262, 0.8037, 0.8854], ["Ti", 0.2547, 0.1011, 0.888], ["O", 0.4068, 0.9196, 0.9118], ["Sc", 0.0174, 0.106, 0.724], ["Ti", 0.4475, 0.6388, 0.8825], ["Ti", 0.2117, 0.4774, 0.7243], ["O", 0.7044, 0.3287, 0.9615], ["O", 0.524, 0.5042, 0.9609], ["Sc", 0.3818, 0.3504, 0.9351], ["O", 0.0151, 0.3912, 0.913], ["Sc", 0.4885, 0.9233, 0.7086], ["O", 0.3841, 0.5421, 0.7054], ["O", 0.803, 0.6378, 0.6437], ["Ti", 0.0136, 0.9054, 0.7694], ["Ti", 0.4875, 0.4749, 0.7283], ["O", 0.5512, 0.0772, 0.7901], ["Ti", 0.3242, 0.0105, 0.9423], ["Ti", 0.1377, 0.5702, 0.9299], ["Ti", 0.4869, 0.8339, 0.8302], ["Ti", 0.8404, 0.2439, 0.7117], ["Ti", 0.442, 0.3865, 0.7915], ["O", 0.1916, 0.8196, 0.6396], ["O", 0.2751, 0.9551, 0.8685], ["O", 0.185, 0.9876, 0.6825], ["O", 0.7336, 0.2001, 0.7453], ["O", 0.33, 0.4677, 0.8658], ["O", 0.8646, 0.8185, 0.7928], ["O", 0.6497, 0.5945, 0.6975], ["O", 0.326, 0.8218, 0.6836], ["O", 0.6779, 0.0778, 0.6921], ["O", 0.4561, 0.3234, 0.7073], ["Sc", 0.6568, 0.7191, 0.7937], ["O", 0.2979, 0.67, 0.961], ["O", 0.3243, 0.6483, 0.6449], ["O", 0.5093, 0.5385, 0.9085], ["O", 0.5675, 0.787, 0.9117], ["O", 0.5989, 0.7919, 0.9622], ["O", 0.647, 0.3403, 0.6442], ["O", 0.1938, 0.1557, 0.8566], ["O", 0.4463, 0.0873, 0.6935], ["O", 0.1304, 0.5177, 0.6958], ["O", 0.3284, 0.7323, 0.8595], ["O", 0.1933, 0.2075, 0.6989], ["Ti", 0.0155, 0.8418, 0.7043], ["O", 0.8041, 0.7678, 0.9134], ["Ti", 0.4548, 0.8038, 0.9388], ["O", 0.5628, 0.529, 0.8107], ["Ti", 0.6609, 0.1888, 0.6626], ["O", 0.4978, 0.0414, 0.6414], ["O", 0.2004, 0.3356, 0.9588], ["O", 0.7404, 0.2332, 0.9071], ["O", 0.6061, 0.6736, 0.7504], ["O", 0.5351, 0.2382, 0.8582], ["Ti", 0.5989, 0.1965, 0.8274], ["Sc", 0.0424, 0.1807, 0.9344], ["Sc", 0.7224, 0.049, 0.7751], ["O", 0.8996, 0.1899, 0.7965], ["O", 0.1681, 0.8986, 0.7798], ["O", 0.4637, 0.9692, 0.9612], ["O", 0.191, 0.3148, 0.6421], ["O", 0.412, 0.8842, 0.7478], ["O", 0.1712, 0.8667, 0.9623], ["Ti", 0.3248, 0.1344, 0.7134], ["O", 0.9965, 0.4986, 0.9599], ["O", 0.0229, 0.5287, 0.642], ["Ti", 0.9037, 0.2579, 0.8827], ["O", 0.4816, 0.2515, 0.8032], ["Ti", 0.7285, 0.7954, 0.7242], ["Ti", 0.2531, 0.6361, 0.7916], ["Ti", 0.3587, 0.9601, 0.7747], ["O", 0.3106, 0.6472, 0.9104], ["O", 0.7827, 0.1562, 0.6417], ["O", 0.0993, 0.685, 0.9097], ["O", 0.8897, 0.9047, 0.6943]]}, "structure_after_r2scan": {"lattice_angstrom": [[9.567, 5.524, 0.0], [-9.567, 5.524, 0.0], [0.0, 0.0, 46.509]], "sites_fractional": [["Ga", 0.0002, 0.4994, 0.6027], ["Ga", 0.171, 0.8303, 0.6028], ["Ga", 0.9986, 0.0017, 0.6031], ["Ga", 0.168, 0.3332, 0.6033], ["Ga", 0.3298, 0.663, 0.6039], ["Ga", 0.3291, 0.1645, 0.6028], ["Ga", 0.5006, 0.5014, 0.6045], ["Ga", 0.6636, 0.832, 0.6038], ["Ga", 0.501, 0.003, 0.6014], ["Ga", 0.6651, 0.3333, 0.6041], ["Ga", 0.8321, 0.6647, 0.604], ["Ga", 0.8305, 0.1658, 0.6027], ["N", 0.1663, 0.6634, 0.5883], ["N", 0.3326, 0.0003, 0.5888], ["N", 0.1641, 0.1657, 0.5883], ["N", 0.3354, 0.4995, 0.5897], ["N", 0.4969, 0.8324, 0.59], ["N", 0.4988, 0.3337, 0.5907], ["N", 0.667, 0.6668, 0.5898], ["N", 0.8299, 0.9984, 0.5895], ["N", 0.6669, 0.1706, 0.5887], ["N", 0.8321, 0.4983, 0.5899], ["N", 0.0013, 0.8324, 0.5914], ["N", 0.9995, 0.3315, 0.59], ["Ga", 0.1671, 0.6662, 0.5471], ["Ga", 0.3331, 0.0002, 0.5472], ["Ga", 0.1663, 0.1667, 0.5472], ["Ga", 0.3339, 0.4999, 0.5478], ["Ga", 0.4994, 0.8328, 0.5478], ["Ga", 0.4999, 0.3337, 0.5481], ["Ga", 0.6666, 0.6666, 0.5479], ["Ga", 0.8327, 0.9996, 0.5476], ["Ga", 0.667, 0.1678, 0.5471], ["Ga", 0.8331, 0.4996, 0.5478], ["Ga", 0.0002, 0.8332, 0.5482], ["Ga", 0.0003, 0.3331, 0.5478], ["N", 0.0, 0.5, 0.5337], ["N", 0.1667, 0.8333, 0.5337], ["N", 0.0, 0.0, 0.5337], ["N", 0.1667, 0.3333, 0.5337], ["N", 0.3333, 0.6667, 0.5337], ["N", 0.3333, 0.1667, 0.5337], ["N", 0.5, 0.5, 0.5337], ["N", 0.6667, 0.8333, 0.5337], ["N", 0.5, 0.0, 0.5337], ["N", 0.6667, 0.3333, 0.5337], ["N", 0.8333, 0.6667, 0.5337], ["N", 0.8333, 0.1667, 0.5337], ["Ga", 0.0, 0.5, 0.4916], ["Ga", 0.1667, 0.8333, 0.4916], ["Ga", 0.0, 0.0, 0.4916], ["Ga", 0.1667, 0.3333, 0.4916], ["Ga", 0.3333, 0.6667, 0.4916], ["Ga", 0.3333, 0.1667, 0.4916], ["Ga", 0.5, 0.5, 0.4916], ["Ga", 0.6667, 0.8333, 0.4916], ["Ga", 0.5, 0.0, 0.4916], ["Ga", 0.6667, 0.3333, 0.4916], ["Ga", 0.8333, 0.6667, 0.4916], ["Ga", 0.8333, 0.1667, 0.4916], ["N", 0.1667, 0.6667, 0.4778], ["N", 0.3333, 1.0, 0.4778], ["N", 0.1667, 0.1667, 0.4778], ["N", 0.3333, 0.5, 0.4778], ["N", 0.5, 0.8333, 0.4778], ["N", 0.5, 0.3333, 0.4778], ["N", 0.6667, 0.6667, 0.4778], ["N", 0.8333, 1.0, 0.4778], ["N", 0.6667, 0.1667, 0.4778], ["N", 0.8333, 0.5, 0.4778], ["N", 0.0, 0.8333, 0.4778], ["N", 1.0, 0.3333, 0.4778], ["Ga", 0.1667, 0.6667, 0.4357], ["Ga", 0.3333, 1.0, 0.4357], ["Ga", 0.1667, 0.1667, 0.4357], ["Ga", 0.3333, 0.5, 0.4357], ["Ga", 0.5, 0.8333, 0.4357], ["Ga", 0.5, 0.3333, 0.4357], ["Ga", 0.6667, 0.6667, 0.4357], ["Ga", 0.8333, 1.0, 0.4357], ["Ga", 0.6667, 0.1667, 0.4357], ["Ga", 0.8333, 0.5, 0.4357], ["Ga", 0.0, 0.8333, 0.4357], ["Ga", 1.0, 0.3333, 0.4357], ["N", 0.0, 0.5, 0.422], ["N", 0.1667, 0.8333, 0.422], ["N", 0.0, 0.0, 0.422], ["N", 0.1667, 0.3333, 0.422], ["N", 0.3333, 0.6667, 0.422], ["N", 0.3333, 0.1667, 0.422], ["N", 0.5, 0.5, 0.422], ["N", 0.6667, 0.8333, 0.422], ["N", 0.5, 0.0, 0.422], ["N", 0.6667, 0.3333, 0.422], ["N", 0.8333, 0.6667, 0.422], ["N", 0.8333, 0.1667, 0.422], ["Ga", 0.0, 0.5, 0.3799], ["Ga", 0.1667, 0.8333, 0.3799], ["Ga", 0.0, 0.0, 0.3799], ["Ga", 0.1667, 0.3333, 0.3799], ["Ga", 0.3333, 0.6667, 0.3799], ["Ga", 0.3333, 0.1667, 0.3799], ["Ga", 0.5, 0.5, 0.3799], ["Ga", 0.6667, 0.8333, 0.3799], ["Ga", 0.5, 0.0, 0.3799], ["Ga", 0.6667, 0.3333, 0.3799], ["Ga", 0.8333, 0.6667, 0.3799], ["Ga", 0.8333, 0.1667, 0.3799], ["N", 0.1667, 0.6667, 0.3661], ["N", 0.3333, 1.0, 0.3661], ["N", 0.1667, 0.1667, 0.3661], ["N", 0.3333, 0.5, 0.3661], ["N", 0.5, 0.8333, 0.3661], ["N", 0.5, 0.3333, 0.3661], ["N", 0.6667, 0.6667, 0.3661], ["N", 0.8333, 1.0, 0.3661], ["N", 0.6667, 0.1667, 0.3661], ["N", 0.8333, 0.5, 0.3661], ["N", 0.0, 0.8333, 0.3661], ["N", 1.0, 0.3333, 0.3661], ["H", 0.3333, 1.0, 0.3442], ["H", 0.1667, 0.1667, 0.3442], ["H", 0.3333, 0.5, 0.3442], ["H", 0.5, 0.8333, 0.3442], ["H", 0.6667, 0.6667, 0.3442], ["H", 0.6667, 0.1667, 0.3442], ["H", 0.8333, 0.5, 0.3442], ["H", 0.0, 0.8333, 0.3442], ["H", 1.0, 0.3333, 0.3442], ["Ga", 0.0009, 0.5019, 0.9994], ["Ga", 0.1681, 0.8365, 0.0015], ["Ga", 0.0011, 0.0015, 0.9983], ["Ga", 0.1752, 0.3375, 0.9981], ["Ga", 0.3301, 0.6671, 0.0008], ["Ga", 0.3357, 0.1676, 0.0016], ["Ga", 0.5057, 0.5037, 0.0001], ["Ga", 0.6607, 0.8288, 0.0006], ["Ga", 0.4991, 0.9982, 0.001], ["Ga", 0.6699, 0.3338, 0.9993], ["Ga", 0.8305, 0.6685, 0.0004], ["Ga", 0.8382, 0.1684, 0.9994], ["N", 0.164, 0.6675, 0.014], ["N", 0.3354, 0.0016, 0.015], ["N", 0.1674, 0.1676, 0.0132], ["N", 0.3369, 0.5032, 0.0134], ["N", 0.4969, 0.8323, 0.0147], ["N", 0.5043, 0.3344, 0.0137], ["N", 0.6668, 0.6686, 0.0152], ["N", 0.8319, 0.9984, 0.0123], ["N", 0.6693, 0.1655, 0.013], ["N", 0.8347, 0.502, 0.0132], ["N", 0.0003, 0.8362, 0.0137], ["N", 0.0058, 0.3362, 0.0128], ["Ga", 0.166, 0.6665, 0.056], ["Ga", 0.3337, 0.0002, 0.0564], ["Ga", 0.1663, 0.1668, 0.0554], ["Ga", 0.3337, 0.5001, 0.0554], ["Ga", 0.4996, 0.8331, 0.0562], ["Ga", 0.5011, 0.3338, 0.0557], ["Ga", 0.6666, 0.6668, 0.0563], ["Ga", 0.8333, 0.9997, 0.0551], ["Ga", 0.6671, 0.1666, 0.0554], ["Ga", 0.8337, 0.5005, 0.0554], ["Ga", 0.9998, 0.834, 0.0556], ["Ga", 0.0015, 0.334, 0.0551], ["N", 0.0, 0.5, 0.0696], ["N", 0.1667, 0.8333, 0.0696], ["N", 0.0, 0.0, 0.0696], ["N", 0.1667, 0.3333, 0.0696], ["N", 0.3333, 0.6667, 0.0696], ["N", 0.3333, 0.1667, 0.0696], ["N", 0.5, 0.5, 0.0696], ["N", 0.6667, 0.8333, 0.0696], ["N", 0.5, 0.0, 0.0696], ["N", 0.6667, 0.3333, 0.0696], ["N", 0.8333, 0.6667, 0.0696], ["N", 0.8333, 0.1667, 0.0696], ["Ga", 0.0, 0.5, 0.1117], ["Ga", 0.1667, 0.8333, 0.1117], ["Ga", 0.0, 0.0, 0.1117], ["Ga", 0.1667, 0.3333, 0.1117], ["Ga", 0.3333, 0.6667, 0.1117], ["Ga", 0.3333, 0.1667, 0.1117], ["Ga", 0.5, 0.5, 0.1117], ["Ga", 0.6667, 0.8333, 0.1117], ["Ga", 0.5, 0.0, 0.1117], ["Ga", 0.6667, 0.3333, 0.1117], ["Ga", 0.8333, 0.6667, 0.1117], ["Ga", 0.8333, 0.1667, 0.1117], ["N", 0.1667, 0.6667, 0.1254], ["N", 0.3333, 1.0, 0.1254], ["N", 0.1667, 0.1667, 0.1254], ["N", 0.3333, 0.5, 0.1254], ["N", 0.5, 0.8333, 0.1254], ["N", 0.5, 0.3333, 0.1254], ["N", 0.6667, 0.6667, 0.1254], ["N", 0.8333, 1.0, 0.1254], ["N", 0.6667, 0.1667, 0.1254], ["N", 0.8333, 0.5, 0.1254], ["N", 0.0, 0.8333, 0.1254], ["N", 1.0, 0.3333, 0.1254], ["Ga", 0.1667, 0.6667, 0.1675], ["Ga", 0.3333, 1.0, 0.1675], ["Ga", 0.1667, 0.1667, 0.1675], ["Ga", 0.3333, 0.5, 0.1675], ["Ga", 0.5, 0.8333, 0.1675], ["Ga", 0.5, 0.3333, 0.1675], ["Ga", 0.6667, 0.6667, 0.1675], ["Ga", 0.8333, 1.0, 0.1675], ["Ga", 0.6667, 0.1667, 0.1675], ["Ga", 0.8333, 0.5, 0.1675], ["Ga", 0.0, 0.8333, 0.1675], ["Ga", 1.0, 0.3333, 0.1675], ["N", 0.0, 0.5, 0.1813], ["N", 0.1667, 0.8333, 0.1813], ["N", 0.0, 0.0, 0.1813], ["N", 0.1667, 0.3333, 0.1813], ["N", 0.3333, 0.6667, 0.1813], ["N", 0.3333, 0.1667, 0.1813], ["N", 0.5, 0.5, 0.1813], ["N", 0.6667, 0.8333, 0.1813], ["N", 0.5, 0.0, 0.1813], ["N", 0.6667, 0.3333, 0.1813], ["N", 0.8333, 0.6667, 0.1813], ["N", 0.8333, 0.1667, 0.1813], ["Ga", 0.0, 0.5, 0.2234], ["Ga", 0.1667, 0.8333, 0.2234], ["Ga", 0.0, 0.0, 0.2234], ["Ga", 0.1667, 0.3333, 0.2234], ["Ga", 0.3333, 0.6667, 0.2234], ["Ga", 0.3333, 0.1667, 0.2234], ["Ga", 0.5, 0.5, 0.2234], ["Ga", 0.6667, 0.8333, 0.2234], ["Ga", 0.5, 0.0, 0.2234], ["Ga", 0.6667, 0.3333, 0.2234], ["Ga", 0.8333, 0.6667, 0.2234], ["Ga", 0.8333, 0.1667, 0.2234], ["N", 0.1667, 0.6667, 0.2371], ["N", 0.3333, 1.0, 0.2371], ["N", 0.1667, 0.1667, 0.2371], ["N", 0.3333, 0.5, 0.2371], ["N", 0.5, 0.8333, 0.2371], ["N", 0.5, 0.3333, 0.2371], ["N", 0.6667, 0.6667, 0.2371], ["N", 0.8333, 1.0, 0.2371], ["N", 0.6667, 0.1667, 0.2371], ["N", 0.8333, 0.5, 0.2371], ["N", 0.0, 0.8333, 0.2371], ["N", 1.0, 0.3333, 0.2371], ["H", 0.3333, 1.0, 0.2591], ["H", 0.1667, 0.1667, 0.2591], ["H", 0.3333, 0.5, 0.2591], ["H", 0.5, 0.8333, 0.2591], ["H", 0.6667, 0.6667, 0.2591], ["H", 0.6667, 0.1667, 0.2591], ["H", 0.8333, 0.5, 0.2591], ["H", 0.0, 0.8333, 0.2591], ["H", 1.0, 0.3333, 0.2591], ["O", 0.4345, 0.1131, 0.7483], ["O", 0.6668, 0.8886, 0.8032], ["O", 0.8195, 0.2577, 0.8474], ["O", 0.9658, 0.1546, 0.6904], ["O", 0.8736, 0.1935, 0.9592], ["O", 0.9361, 0.7721, 0.7387], ["Sc", 0.8147, 0.9761, 0.6687], ["O", 0.8218, 0.9597, 0.7428], ["O", 0.5812, 0.0193, 0.8481], ["O", 0.0045, 0.0112, 0.958], ["Sc", 0.1489, 0.2874, 0.777], ["O", 0.2226, 0.2216, 0.9109], ["Ti", 0.8435, 0.3216, 0.9408], ["O", 0.5843, 0.7384, 0.8516], ["O", 0.5961, 0.4124, 0.7579], ["Ti", 0.1636, 0.1714, 0.6595], ["Sc", 0.4904, 0.6736, 0.6684], ["O", 0.6545, 0.8275, 0.6433], ["Sc", 0.9829, 0.8369, 0.9378], ["Ti", 0.9522, 0.3399, 0.8158], ["Ti", 0.6612, 0.6803, 0.9337], ["O", 0.6422, 0.8154, 0.6996], ["O", 0.0659, 0.3268, 0.851], ["O", 0.3492, 0.3887, 0.752], ["O", 0.1296, 0.4712, 0.8005], ["O", 0.4394, 0.6234, 0.797], ["O", 0.5267, 0.5202, 0.6454], ["O", 0.0742, 0.6972, 0.6903], ["O", 0.2921, 0.3262, 0.8089], ["Ti", 0.1547, 0.6186, 0.6657], ["O", 0.17, 0.9547, 0.9145], ["O", 0.8204, 0.6948, 0.9621], ["O", 0.294, 0.1443, 0.6415], ["O", 0.9323, 0.1215, 0.8959], ["O", 0.7948, 0.3363, 0.7995], ["O", 0.0844, 0.0894, 0.769], ["Ti", 0.231, 0.3197, 0.8462], ["O", 0.8146, 0.3273, 0.6898], ["Sc", 0.5591, 0.1144, 0.8866], ["Ti", 0.3574, 0.9374, 0.6651], ["O", 0.3561, 0.1646, 0.9617], ["O", 0.3724, 0.8163, 0.8059], ["O", 0.4287, 0.1631, 0.9103], ["Sc", 0.6406, 0.2594, 0.7651], ["O", 0.9926, 0.0267, 0.6424], ["Ti", 0.6703, 0.5072, 0.6634], ["O", 0.0679, 0.2938, 0.7366], ["O", 0.1609, 0.9862, 0.7315], ["O", 0.256, 0.5873, 0.7492], ["Ti", 0.2813, 0.8055, 0.8845], ["Ti", 0.2629, 0.0975, 0.8886], ["O", 0.4171, 0.9135, 0.9122], ["Sc", 0.0473, 0.0946, 0.7241], ["Ti", 0.4707, 0.6407, 0.8815], ["Ti", 0.2395, 0.4654, 0.7224], ["O", 0.71, 0.3261, 0.9606], ["O", 0.5282, 0.5031, 0.9614], ["Sc", 0.3917, 0.3526, 0.9351], ["O", 0.0328, 0.3829, 0.9134], ["Sc", 0.5395, 0.9253, 0.7125], ["O", 0.4146, 0.5373, 0.7044], ["O", 0.8097, 0.6351, 0.6435], ["Ti", 0.0492, 0.9016, 0.7706], ["Ti", 0.5182, 0.4673, 0.7272], ["O", 0.59, 0.0774, 0.7905], ["Ti", 0.3314, 0.0065, 0.9427], ["Ti", 0.1538, 0.5646, 0.9294], ["Ti", 0.5257, 0.8474, 0.8311], ["Ti", 0.8744, 0.2333, 0.7108], ["Ti", 0.4796, 0.3863, 0.7916], ["O", 0.2207, 0.8142, 0.6403], ["O", 0.3056, 0.9622, 0.8683], ["O", 0.2351, 0.9725, 0.6858], ["O", 0.7629, 0.1862, 0.7443], ["O", 0.357, 0.4658, 0.8654], ["O", 0.8975, 0.817, 0.7932], ["O", 0.6807, 0.5857, 0.6994], ["O", 0.3907, 0.8091, 0.6841], ["O", 0.7147, 0.0714, 0.692], ["O", 0.4861, 0.3163, 0.7058], ["Sc", 0.6866, 0.7157, 0.7951], ["O", 0.3035, 0.6716, 0.9611], ["O", 0.322, 0.6343, 0.6432], ["O", 0.5293, 0.5383, 0.9087], ["O", 0.5802, 0.7869, 0.911], ["O", 0.6059, 0.7913, 0.9621], ["O", 0.6599, 0.337, 0.6456], ["O", 0.2116, 0.1542, 0.8562], ["O", 0.4929, 0.0838, 0.6931], ["O", 0.1515, 0.4948, 0.693], ["O", 0.3681, 0.7416, 0.8615], ["O", 0.221, 0.1943, 0.6986], ["Ti", 0.0529, 0.8354, 0.7051], ["O", 0.8154, 0.7696, 0.913], ["Ti", 0.4637, 0.7975, 0.9384], ["O", 0.6068, 0.5238, 0.8109], ["Ti", 0.6777, 0.1856, 0.6648], ["O", 0.5118, 0.04, 0.6407], ["O", 0.208, 0.3389, 0.9587], ["O", 0.7591, 0.2371, 0.9052], ["O", 0.6418, 0.6694, 0.7513], ["O", 0.5727, 0.2453, 0.8574], ["Ti", 0.6401, 0.2035, 0.8272], ["Sc", 0.0515, 0.1861, 0.9339], ["Sc", 0.7667, 0.0499, 0.7757], ["O", 0.9426, 0.1963, 0.7962], ["O", 0.2063, 0.8958, 0.7814], ["O", 0.4672, 0.9676, 0.9614], ["O", 0.1814, 0.3213, 0.6424], ["O", 0.4417, 0.8704, 0.7503], ["O", 0.174, 0.8646, 0.962], ["Ti", 0.3552, 0.126, 0.7123], ["O", 0.0029, 0.4959, 0.9588], ["O", 0.0211, 0.5159, 0.6417], ["Ti", 0.925, 0.2599, 0.8817], ["O", 0.5174, 0.2489, 0.8021], ["Ti", 0.7639, 0.7857, 0.725], ["Ti", 0.2992, 0.6374, 0.7875], ["Ti", 0.3965, 0.9612, 0.7754], ["O", 0.3274, 0.6317, 0.9117], ["O", 0.7922, 0.1514, 0.6419], ["O", 0.1196, 0.6771, 0.9073], ["O", 0.926, 0.8951, 0.6941]]}, "definitions": "The barrier for holes is the channel's valence edge less the insulator's, and that for electrons is the insulator's conduction edge less the channel's. By our own rule, the glass's valence edge passes over one filled level for every 20 anions, which in oxides usually puts it 0.2 to 0.7 eV under the highest, and with nitrogen can put it further. Its conduction edge passes over up to as many empty levels that are spread over fewer than ten atoms.", "run_times": ["r²SCAN and HSE06 on the channel's crystal (4 atoms): 11 s on 16 vCPUs (Intel Xeon).", "melt, quench and vibrations of the glass with PET-MAD, 6 runs (114 atoms): 959 to 2,454 s each on 4 vCPUs (AMD EPYC, Intel Xeon).", "r²SCAN relaxation of the glass in the DFT code, 6 runs (114 atoms): 148 to 847 s each on 16 vCPUs (AMD EPYC).", "levels of the glass in the DFT code, once with HSE06 and twice with dielectric-dependent PBE0, 6 runs (114 atoms): 301 to 576 s each on 16 vCPUs (AMD EPYC, Intel Xeon).", "melt and quench of the insulator on the channel with PET-MAD, 10 runs (291 atoms): 641 to 2,564 s each on 16 vCPUs (AMD EPYC, Intel Xeon).", "r²SCAN relaxation of the stack in the DFT code, 10 runs (381 atoms): 397 to 714 s each on 16 vCPUs (AMD EPYC, Intel Xeon)."]}